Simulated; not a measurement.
{"material": "amorphous SiO₂/largely crystalline HfO₂ with an oxide layer of 75% Ca and 25% Zr", "family": "dipole layers between amorphous silica and largely crystalline hafnia", "design": {"dopant": "Ca", "codopant": "Zr", "share": 25}, "added_cations_1e14_per_cm2": {"Ca": 5.44, "Zr": 1.81}, "method": "Learned potentials made this structure. NEP89 quenched the two films, and PET-MAD relaxed them, and then, with every mass set to 25 u, melted the middle of the stack at 5000 K, held it at 3200 K for 4.5 ps, cooled it to 1400 K in 9 ps and then to 100 K, and relaxed it. r²SCAN at 500 eV (PAW, Γ point, dipole correction) then relaxed it for up to 12 steps, towards 0.12 eV/Å. Atoms tagged 0 stayed where the potentials put them, and those tagged 2 moved as one body. The undoped stacks' and crystalline oxides' values were calculated beforehand in the DFT code, with the same PAW files. A threshold shift is the vacuum step of a blank, which is the same stack with a layer of HfO₂, less this stack's.", "check_against_measurements": "This method missed its check: for six elements, differences between mean shifts were 0.32 V off, where 0.25 was allowed and predicting no change gives 0.44. That supports a large change's direction, and not its size. The other quantities are unchecked. No measured shift was compared for Ca. No measured shift was compared for Zr.", "limits": "There is no silicon channel, gate metal or fixed charge, and the layer was put at the interface by hand. The potentials have no explicit long-range electrostatics. PET-MAD's energies favour large dipoles more than r²SCAN's do, so it probably exaggerates differences between layers. The slab's free faces can set its gap. The melt's height is fixed by an assumed volume for each oxide, which the added thickness mostly repeats.", "note": "This is one small glass. Its step scatters from glass to glass by 0.6 to 1.2 V, depending on the layer, so only the mean of many is a prediction. A state's shares are as the DFT code divides it among the atoms, and another division would give other shares.", "zero_of_the_shifts": "The blank only adds HfO₂ to HfO₂, which should shift nothing, yet its vacuum step lies 0.26 ± 0.05 V from that of the stack with no layer, for an unknown cause. So the zero of these shifts is unsure by about that much, and those from the blank were mostly more negative than the measured ones.", "threshold_shift_of_all_cells_V": {"mean": -0.646, "standard_error": 0.07, "cells": 127, "mean_from_the_stack_with_no_layer": -0.382}, "r2SCAN": {"vacuum_step_hafnia_less_silica_eV": -0.759, "slab_gap_eV": 4.162, "highest_filled_state_shares": {"O": 0.93, "Si": 0.0, "Hf": 0.02, "Ca": 0.04, "Zr": 0.01}, "lowest_empty_state_shares": {"O": 0.53, "Si": 0.02, "Hf": 0.38, "Ca": 0.05, "Zr": 0.01}, "threshold_shift_V": -0.191, "largest_force_left_eV_per_angstrom": 0.058, "dopants": {"Ca": {"effective_coordination_number": 4.89, "oxygen_bond_angstrom": 2.312, "share_of_its_oxygens_on_Si": 0.5, "share_of_its_oxygens_on_Hf": 0.5}, "Zr": {"effective_coordination_number": 5.47, "oxygen_bond_angstrom": 2.091, "share_of_its_oxygens_on_Si": 0.18, "share_of_its_oxygens_on_Hf": 0.73}}, "Si_O_Si_bridges": 44, "oxygens_on_one_Si": 8, "O_O_bonds": 0}, "structure_from_the_learned_potentials": {"cell_angstrom": [10.5, 10.5, 28.0], "elements": "O O O O Si O O Si O O O Si O O Si O O Si O O O O O O O O O O Si O Si O Si O O Si O Si O O O O Si O Si O O Si O O Si Si Si O O Si O O O O O Si Si O Si Si O Si Si Si O O O O O O O O O O Hf Hf Hf Hf Hf O Hf O O Hf Hf O O O O O O O O Hf O O O Hf Hf O Hf O O Hf Hf O Hf O O Hf O O O O O O Hf O O Hf Hf Hf O O Hf Hf Hf O Hf O O O O O O O O O O O O Ca O O Ca Ca Zr O O Ca O Ca O Ca O Zr", "tags": "010000101011000010001100101101100111011101101010101010001111111000110110212121212221211122121222221122121221111222212111122112112111222211111221111111111111111111", "positions_angstrom": [[1.927, 1.31, 7.404], [8.492, 7.923, 12.141], [3.949, 4.829, 5.633], [0.362, 1.265, 5.284], [1.901, 1.433, 5.772], [4.692, 8.739, 5.149], [6.395, 6.609, 11.68], [2.369, 4.428, 5.763], [10.246, 3.348, 11.692], [0.579, 6.617, 7.207], [10.209, 8.134, 9.587], [5.333, 5.417, 11.362], [9.398, 4.539, 6.984], [5.057, 4.369, 7.834], [8.849, 8.543, 5.829], [2.846, 0.21, 5.257], [7.025, 6.465, 14.465], [0.757, 1.27, 8.521], [10.086, 7.746, 5.108], [2.122, 8.178, 5.628], [7.73, 10.315, 12.571], [9.0, 5.557, 11.349], [7.41, 8.107, 5.196], [7.438, 3.297, 8.21], [4.965, 2.504, 9.448], [5.612, 6.641, 6.443], [4.818, 7.983, 9.356], [2.238, 7.96, 9.764], [5.364, 5.053, 6.403], [1.13, 5.447, 11.75], [2.976, 0.93, 12.63], [6.166, 9.104, 7.267], [8.04, 3.655, 6.732], [0.834, 9.091, 11.72], [0.058, 4.947, 9.321], [8.725, 8.386, 9.012], [9.86, 1.13, 7.716], [3.287, 8.378, 13.396], [4.097, 0.9, 11.432], [0.796, 2.359, 9.681], [2.357, 2.89, 5.21], [8.114, 9.746, 9.739], [7.942, 6.801, 11.168], [6.804, 4.389, 5.922], [0.265, 1.923, 11.156], [1.598, 4.3, 7.219], [3.768, 8.206, 11.844], [5.981, 8.136, 5.96], [6.783, 1.311, 10.769], [1.528, 5.65, 5.008], [5.233, 1.178, 10.302], [9.491, 1.085, 6.129], [5.986, 3.658, 8.946], [8.904, 10.156, 5.677], [3.611, 9.394, 7.455], [0.962, 7.053, 5.69], [3.033, 10.019, 13.493], [1.053, 10.374, 9.342], [7.837, 7.15, 9.578], [9.495, 0.934, 11.165], [6.201, 4.51, 10.319], [7.99, 0.253, 11.051], [3.653, 7.518, 10.378], [8.875, 8.168, 7.403], [4.966, 9.235, 8.346], [0.256, 5.11, 7.722], [3.972, 5.935, 10.61], [10.403, 4.814, 10.936], [3.306, 9.262, 5.856], [0.988, 8.958, 10.137], [5.184, 10.497, 9.252], [8.444, 2.309, 5.909], [2.788, 6.886, 22.929], [5.027, 5.986, 17.004], [2.784, 1.636, 22.932], [6.055, 0.734, 15.51], [6.286, 9.326, 22.988], [6.36, 3.059, 19.074], [4.533, 1.676, 20.978], [4.193, 0.812, 17.211], [9.786, 5.515, 21.458], [4.536, 2.929, 22.562], [1.037, 8.178, 22.56], [9.697, 4.652, 17.68], [8.035, 8.179, 22.56], [4.512, 7.751, 14.246], [1.034, 7.337, 15.754], [9.655, 0.484, 15.331], [8.035, 1.679, 20.977], [1.036, 2.928, 22.561], [0.99, 2.179, 18.947], [2.786, 9.326, 22.992], [1.433, 1.252, 12.063], [1.037, 4.4, 21.172], [1.032, 1.677, 20.976], [2.786, 4.077, 22.99], [9.784, 6.883, 22.93], [8.033, 6.928, 20.975], [1.025, 3.836, 17.454], [2.686, 10.096, 17.651], [6.284, 6.885, 22.93], [9.786, 4.074, 22.983], [3.396, 4.584, 15.236], [2.788, 0.265, 21.463], [9.887, 10.235, 17.133], [6.286, 1.636, 22.932], [6.286, 5.515, 21.459], [2.786, 3.044, 19.103], [9.782, 0.519, 19.204], [8.036, 7.198, 18.913], [4.547, 1.995, 18.926], [8.035, 9.651, 21.172], [6.286, 0.265, 21.462], [9.786, 9.323, 22.983], [6.286, 4.077, 22.987], [8.042, 1.865, 18.9], [4.534, 6.926, 20.973], [7.877, 5.921, 17.288], [6.334, 5.788, 19.3], [2.762, 0.436, 19.395], [6.431, 8.332, 18.616], [4.536, 4.399, 21.172], [4.535, 8.177, 22.56], [9.839, 8.088, 14.63], [3.221, 5.729, 19.191], [8.036, 2.929, 22.56], [6.11, 10.034, 17.127], [6.374, 4.416, 17.532], [4.536, 9.649, 21.173], [2.274, 6.438, 16.856], [2.888, 4.666, 17.487], [4.716, 7.068, 18.75], [9.787, 0.264, 21.46], [1.04, 9.651, 21.173], [2.786, 5.514, 21.46], [8.035, 4.401, 21.171], [7.946, 0.537, 17.357], [6.201, 4.016, 15.478], [6.151, 0.541, 19.191], [10.13, 5.901, 16.042], [8.174, 3.295, 17.207], [9.786, 1.632, 22.933], [1.035, 6.926, 20.975], [9.618, 5.816, 19.267], [1.971, 7.554, 13.928], [3.254, 2.174, 13.571], [1.142, 9.036, 16.775], [9.89, 10.031, 13.326], [6.99, 8.755, 15.838], [4.083, 8.701, 17.717], [7.877, 1.856, 15.336], [0.064, 7.196, 12.583], [5.138, 5.659, 14.849], [4.829, 4.879, 12.806], [4.554, 3.422, 17.425], [2.617, 4.286, 13.113], [9.714, 3.107, 19.154], [6.547, 8.566, 13.442], [9.105, 8.332, 17.577], [4.512, 2.345, 15.391], [1.101, 0.972, 17.356], [8.325, 7.258, 15.709]]}, "structure_after_r2SCAN": {"cell_angstrom": [10.5, 10.5, 28.0], "elements": "O O O O Si O O Si O O O Si O O Si O O Si O O O O O O O O O O Si O Si O Si O O Si O Si O O O O Si O Si O O Si O O Si Si Si O O Si O O O O O Si Si O Si Si O Si Si Si O O O O O O O O O O Hf Hf Hf Hf Hf O Hf O O Hf Hf O O O O O O O O Hf O O O Hf Hf O Hf O O Hf Hf O Hf O O Hf O O O O O O Hf O O Hf Hf Hf O O Hf Hf Hf O Hf O O O O O O O O O O O O Ca O O Ca Ca Zr O O Ca O Ca O Ca O Zr", "tags": "010000101011000010001100101101100111011101101010101010001111111000110110212121212221211122121222221122121221111222212111122112112111222211111221111111111111111111", "positions_angstrom": [[1.927, 1.31, 7.404], [8.545, 8.056, 12.072], [3.949, 4.829, 5.633], [0.362, 1.265, 5.284], [1.901, 1.433, 5.772], [4.692, 8.739, 5.149], [6.458, 6.651, 11.648], [2.369, 4.428, 5.763], [10.371, 3.47, 11.644], [0.579, 6.617, 7.207], [10.272, 8.147, 9.569], [5.404, 5.457, 11.37], [9.398, 4.539, 6.984], [5.057, 4.369, 7.834], [8.849, 8.543, 5.829], [2.846, 0.21, 5.257], [7.346, 6.869, 14.397], [0.757, 1.27, 8.521], [10.086, 7.746, 5.108], [2.122, 8.178, 5.628], [8.063, 10.54, 12.536], [9.049, 5.641, 11.378], [7.41, 8.107, 5.196], [7.438, 3.297, 8.21], [5.028, 2.427, 9.331], [5.612, 6.641, 6.443], [4.838, 7.89, 9.24], [2.282, 7.967, 9.745], [5.364, 5.053, 6.403], [1.182, 5.613, 11.76], [3.088, 1.156, 12.654], [6.166, 9.104, 7.267], [8.04, 3.655, 6.732], [0.924, 9.184, 11.683], [0.081, 5.009, 9.324], [8.787, 8.416, 9.009], [9.86, 1.13, 7.716], [3.485, 8.59, 13.272], [4.236, 1.111, 11.494], [0.943, 2.438, 9.592], [2.357, 2.89, 5.21], [8.227, 9.809, 9.698], [7.995, 6.886, 11.168], [6.804, 4.389, 5.922], [0.411, 2.078, 11.074], [1.598, 4.3, 7.219], [3.901, 8.432, 11.708], [5.981, 8.136, 5.96], [6.878, 1.322, 10.702], [1.528, 5.65, 5.008], [5.318, 1.187, 10.294], [9.491, 1.085, 6.129], [5.993, 3.651, 8.928], [8.904, 10.156, 5.677], [3.611, 9.394, 7.455], [0.962, 7.053, 5.69], [3.151, 10.21, 13.451], [1.096, 10.388, 9.313], [7.884, 7.197, 9.572], [9.642, 1.105, 10.951], [6.167, 4.488, 10.311], [8.171, 0.36, 10.976], [3.71, 7.562, 10.35], [8.875, 8.168, 7.403], [4.966, 9.235, 8.346], [0.256, 5.11, 7.722], [3.989, 5.999, 10.734], [10.472, 4.958, 10.945], [3.306, 9.262, 5.856], [1.048, 8.981, 10.111], [5.153, 10.389, 9.398], [8.444, 2.309, 5.909], [3.276, 7.405, 22.784], [5.449, 6.442, 16.864], [3.272, 2.156, 22.787], [6.466, 1.166, 15.371], [6.774, 9.846, 22.843], [6.821, 3.538, 18.948], [5.021, 2.196, 20.833], [4.622, 1.296, 17.064], [10.275, 6.034, 21.312], [5.025, 3.449, 22.417], [1.526, 8.698, 22.414], [10.133, 5.105, 17.555], [8.523, 8.698, 22.414], [4.763, 8.035, 14.095], [1.377, 7.756, 15.672], [10.082, 0.974, 15.203], [8.524, 2.198, 20.832], [1.525, 3.448, 22.415], [1.438, 2.661, 18.797], [3.275, 9.846, 22.846], [1.542, 1.394, 12.029], [1.526, 4.92, 21.026], [1.52, 2.197, 20.831], [3.275, 4.597, 22.844], [10.273, 7.402, 22.785], [8.522, 7.448, 20.83], [1.46, 4.294, 17.323], [3.13, 10.571, 17.493], [6.773, 7.405, 22.784], [10.275, 4.594, 22.838], [3.742, 4.955, 15.221], [3.277, 0.784, 21.318], [10.352, 10.709, 16.98], [6.774, 2.156, 22.787], [6.774, 6.034, 21.314], [3.232, 3.537, 18.98], [10.26, 1.009, 19.044], [8.512, 7.674, 18.782], [4.988, 2.474, 18.787], [8.524, 10.171, 21.027], [6.774, 0.785, 21.317], [10.275, 9.842, 22.838], [6.775, 4.596, 22.841], [8.493, 2.332, 18.75], [5.022, 7.446, 20.828], [8.316, 6.37, 17.178], [6.8, 6.282, 19.159], [3.236, 0.914, 19.239], [6.921, 8.817, 18.481], [5.024, 4.919, 21.027], [5.024, 8.696, 22.414], [10.161, 8.542, 14.535], [3.694, 6.247, 19.068], [8.525, 3.449, 22.415], [6.518, 10.503, 17.02], [6.813, 4.871, 17.408], [5.024, 10.169, 21.028], [2.642, 6.894, 16.759], [3.323, 5.132, 17.395], [5.194, 7.558, 18.613], [10.276, 0.784, 21.315], [1.528, 10.17, 21.028], [3.275, 6.034, 21.314], [8.524, 4.921, 21.026], [8.388, 0.981, 17.223], [6.6, 4.416, 15.358], [6.603, 1.031, 19.047], [10.497, 6.297, 15.851], [8.609, 3.752, 17.072], [10.275, 2.152, 22.787], [1.524, 7.445, 20.83], [10.105, 6.31, 19.111], [2.224, 7.695, 13.805], [3.314, 2.406, 13.603], [1.593, 9.518, 16.592], [10.252, 10.418, 13.262], [7.333, 9.176, 15.731], [4.574, 9.204, 17.577], [8.271, 2.326, 15.23], [0.11, 7.362, 12.627], [5.484, 6.005, 14.744], [5.011, 4.932, 12.844], [5.0, 3.888, 17.308], [2.753, 4.604, 13.205], [10.156, 3.583, 19.02], [6.794, 8.943, 13.437], [9.58, 8.772, 17.402], [4.883, 2.755, 15.234], [1.562, 1.449, 17.202], [8.669, 7.699, 15.607]]}, "run_times": ["melt and quench of 2 cells with the learned potential PET-MAD, 64 runs (162 atoms): 1,955 to 5,903 s each on 4 vCPUs (AMD EPYC, Intel Xeon).", "r²SCAN relaxation, 127 runs (162 atoms): 81 to 926 s each on 16 vCPUs (AMD EPYC, Intel Xeon).", "HSE06 single point, 4 runs (162 atoms): 489 to 983 s each on 16 vCPUs (AMD EPYC, Intel Xeon)."]}